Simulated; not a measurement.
{"formula": "Y2IrAuIn4", "space_group": "Amm2", "property": "electric field gradients and quadrupole couplings", "method": {"name": "r²SCAN", "program": "dft", "known_error": "These runs use's own PAW data, which differ from the ground state's."}, "notes": ["The gradients are for atoms at rest. Vzz is the tensor's principal value of largest size. A coupling is the size of eQVzz/h, for the isotope's tabulated quadrupole moment Q (Stone, IAEA, INDC(NDS)-0833, 2021). A site's number counts its element's sites in the structure's order.", "Spin–orbit coupling is left out, which can move the gradients at and beside Ir, Au and In. In our tests it moved some heavy elements' by next to nothing, and Bi's in Bi₂Se₃ by over half."], "caution": "Some of these results are doubtful; see the notes after them.", "values": {"sites": {"Y1": {"Vzz_1e21_V_per_m2": -9.21, "asymmetry": 0.98}, "Y2": {"Vzz_1e21_V_per_m2": 5.05, "asymmetry": 0.86}, "Ir": {"Vzz_1e21_V_per_m2": 12.3, "asymmetry": 0.0, "isotope": "191Ir", "quadrupole_coupling_size_MHz": 243, "highest_NQR_line_MHz": 121}, "Au": {"Vzz_1e21_V_per_m2": 13.7, "asymmetry": 0.54, "Vzz_axis": "along a", "isotope": "197Au", "quadrupole_coupling_size_MHz": 181, "highest_NQR_line_MHz": 94.9}, "In1": {"Vzz_1e21_V_per_m2": 11.9, "asymmetry": 0.53, "isotope": "115In", "quadrupole_coupling_size_MHz": 222, "highest_NQR_line_MHz": 36.2}, "In2": {"Vzz_1e21_V_per_m2": -6.63, "asymmetry": 0.81, "isotope": "115In", "quadrupole_coupling_size_MHz": 124, "highest_NQR_line_MHz": 19.5}}}, "structure": {"cell": {"a": 7.554, "b": 4.447, "c": 10.605}, "sites": [["Y", "2a", 0, 0, 0], ["Y", "2b", 0.5, 0, 0.1488], ["Ir", "2a", 0, 0, 0.2863], ["Au", "2b", 0.5, 0, 0.8615], ["In", "4c", 0.1954, 0, 0.7106], ["In", "4c", 0.2945, 0, 0.4373]], "relaxed_in": "r²SCAN", "starting_structure": "a calculated one from the Open Quantum Materials Database"}, "ground_state": {"method": "r²SCAN", "program": "dft", "energy_above_hull_meV_per_atom": 20, "magnetic_order": "none"}, "notes_on_the_results": {"notes": ["By Löwdin's projections in the DFT code, Au's d orbitals hold 9.56 electrons, and dxy + dx²−y² − (dxz + dyz)/2 − dz² is 0.00, with z along the axis of Vzz. These counts move charge from anions to cations, so they compare only between sites with like neighbours, and to about 0.03 electron. A positive imbalance makes Vzz more positive, but uneven p orbitals, which aren't counted, often outweigh it.", "The gradient at Au is less sure than the known error says. Those of linear gold(I) were 11 to 38% too small, and those of square-planar gold(III) up to 1.9 mm/s off, most of all where the measured one is near zero.", "The gradient at Ir is less sure than the known error says.", "At Y1, Y2, Ir, In1 and In2, a coarser mesh of k-points may change the gradient by up to a quarter, or by 0.04 × 10²¹ V/m² where it is small.", "Where the asymmetry is near 1, Vzz's sign and axis say little."]}, "run_times": {"this_property": ["r²SCAN single point with electric field gradients (8 atoms, 2,240 k-points): 2.2 min on 4 vCPUs (Intel Xeon).", "r²SCAN single point with electric field gradients on a coarser k-mesh as a check (8 atoms, 1,080 k-points): 43 s on 4 vCPUs (Intel Xeon).", "r²SCAN single point (8 atoms, 540 k-points): 50 s on 4 vCPUs (AMD EPYC).", "Together these used 15 vCPU-minutes."]}}